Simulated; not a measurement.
{"formula": "NbPtGa", "space_group": "F-43m", "property": "large polarons", "method": {"name": "r²SCAN, by Fröhlich's model and Feynman's solution of it, from the band masses, the Born charges and the vibrations at Γ", "program": "dft", "known_error": "In our tests on six simple semiconductors and halides, the electrons' coupling lay within 20% of the value that follows from measurements in five (listed by Devreese, arXiv:cond-mat/0004497) and was half of it in CuCl (whose measured phonon we took from memory), and holes, edges of d or f bands and compounds of Pb, Bi or Po weren't tested."}, "notes": ["Spin–orbit coupling is left out. Where an edge is made of the levels of Pt, other than s levels, it can change that carrier's mass severalfold, and the other values change with the mass.", "Masses are in electron masses, at the polar phonons' energy from each band edge, and α is the Fröhlich coupling. The model leaves out short-range forces, which can trap a carrier whatever its α.", "The remaining notes are on the crystal's structure and ground state.", "In an intermetallic compound, boride, carbide or silicide of a transition metal, the gap in r²SCAN can be too wide as well as too narrow.", "With spin–orbit coupling a gap in r²SCAN is usually too narrow, so it needn't be nearer the real one than the gap without."], "caution": "Some of these results are doubtful; see the notes after them.", "structure": {"cell": {"a": 6.027}, "sites": [["Nb", "4a", 0, 0, 0], ["Pt", "4c", 0.25, 0.25, 0.25], ["Ga", "4b", 0.5, 0.5, 0.5]], "relaxed_in": "r²SCAN", "starting_structure": "a calculated one from the Alexandria database"}, "values": {"electron_frohlich_coupling": 0.088, "electron_polaron_binding_meV": 2.6, "electron_polaron_mass_m_e": 0.17, "hole_frohlich_coupling": 0.147, "hole_polaron_binding_meV": 4.4, "hole_polaron_mass_m_e": 0.33, "mean_longitudinal_polar_phonon_meV": 30}, "ground_state": {"method": "r²SCAN", "program": "dft", "energy_above_hull_meV_per_atom": 0, "magnetic_order": "none"}, "notes_on_the_results": {"notes": ["ε∞ is 22.91 and ε₀ is 29.2, and 1/ε∞ − 1/ε₀, as a mean over directions, is 0.00942. The longitudinal polar modes that screen most lie at about 30 meV.", "Electrons, at X: the conductivity mass is 0.17, and α uses ⟨√m⟩² = 0.19. Summed over the polar modes, α is 0.09, and with a mean phonon of 30 meV the length √(ħ/2mω) is 26.0 Å. The polaron is bound by 2.6 meV, and its mass is 0.17. With the band's anisotropy, the coupling adds to the polaron's mass, to first order, as α = 0.11 would in a round band. By direction and band, the masses run from about 0.11 to 0.98 or more, so one mass stands for them only roughly.", "Holes, at W: the conductivity mass is 0.32, and α uses ⟨√m⟩² = 0.53. Summed over the polar modes, α is 0.15, and with a mean phonon of 30 meV the length √(ħ/2mω) is 15.5 Å. The polaron is bound by 4.4 meV, and its mass is 0.33. With the band's anisotropy, the coupling adds to the polaron's mass, to first order, as α = 0.21 would in a round band. By direction and band, the masses run from about 0.24 to 53 or more, so one mass stands for them only roughly. At X the valence bands are within 0.03 eV of this edge, which a parabola with that conductivity mass wouldn't be, so the holes' values are rough.", "Each band within 0.12 eV of an edge is calculated out to 0.4 Å⁻¹ from it, and interpolated smoothly between the calculated directions. The conductivity mass is from the carriers' mean squared speed in those bands, by Boltzmann's weights. Their kT is set to two fifths of the phonons' energy, so that a parabolic band's current would be carried at that energy.", "For the coupling and the range of masses, a band is taken as a parabola in each direction, which understates α and the polaron's mass where it flattens further out. Where it doesn't reach the phonons' energy, the parabola is fitted where it comes nearest to that, and is rough. In the coupling, a split-off band counts by its Boltzmann factor at 300 K, or is left out if it's over 0.04 eV away and flat in some direction. A polaron's mass is the conductivity mass times the factor that Feynman's whole solution gives for the ellipsoid that best fits its band.", "With so narrow a calculated gap, ε∞ and a light band's mass can be far off, and the polarons' values with them."]}, "run_times": {"this_property": ["r²SCAN DFPT Γ-point phonons, permittivity and Born charges with their ground state (3 atoms, 9×9×9 k-mesh, 11×11×11 k-mesh for the density and further k-points of its own for the field's response): 37 s on 4 vCPUs (AMD EPYC).", "r²SCAN single point with band energies, 2 runs (3 atoms, 432 k-points, bands at 56 k-points): 6 s each on 4 vCPUs (AMD EPYC).", "r²SCAN single point with band energies (3 atoms, 432 k-points, bands at 169 k-points): 19 s on 4 vCPUs (Intel Xeon).", "Together these used 4.5 vCPU-minutes."]}}